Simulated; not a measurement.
{"formula": "Co4AlS8", "space_group": "F-43m", "property": "band gap", "method": {"name": "HSE06, without phonons or spin–orbit coupling", "program": "dft", "known_error": "In our tests HSE06 closed several narrow gaps, of up to 0.3 eV, and an optical one of 0.75 eV. A zero can also be false where the real crystal has a lower symmetry."}, "notes": ["The calculation keeps the crystal's symmetry, so it could miss a gap that needs orbitals or charges to order, or atoms to pair."], "caution": "Some of these results are doubtful; see the notes after them.", "values": {"band_gap_eV": 0.0}, "structure": {"cell": {"a": 9.532}, "sites": [["Co", "16e", 0.3793, 0.3793, 0.3793], ["Al", "4a", 0, 0, 0], ["S", "16e", 0.1369, 0.1369, 0.1369], ["S", "16e", 0.6104, 0.6104, 0.6104]], "relaxed_in": "r²SCAN", "starting_structure": "a guess, made by putting other elements into a structure that a learned potential had relaxed, and scaling its cell"}, "ground_state": {"method": "r²SCAN", "program": "dft", "energy_above_hull_meV_per_atom": 59, "band_gap_eV": 0.0, "magnetic_order": "ferromagnetic"}, "notes_on_the_results": {"notes": ["HSE06 loses the moments that r²SCAN has, so its result is for a state without any.", "It isn't counted as a half-metal in HSE06: the minority spin has a gap of 1.88 eV, but the Fermi level lies at or beyond its lower edge.", "The remaining notes are on the crystal's structure and ground state.", "DFT often gives a metal weak moments that the real one lacks, so this one's may not be real.", "The ground state's Fermi level lies less than 0.1 eV below a gap of about 0.9 eV, with 1 hole between them for every 13 atoms."]}, "run_times": {"this_property": ["HSE06 single point with band energies, 2 runs (13 atoms, 4×4×4 k-mesh, bands at 5 k-points, spin-polarised): 70 to 74 s each on 16 vCPUs (AMD EPYC).", "PBEsol+U single point (13 atoms, 16 k-points, spin-polarised): 7 s on 4 vCPUs (AMD EPYC).", "HSE06 single point (13 atoms, 4×4×4 k-mesh, spin-polarised): 35 s on 16 vCPUs (AMD EPYC).", "Together these used 48 vCPU-minutes."]}}